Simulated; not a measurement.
{"formula": "La3Te4", "space_group": "I-43d", "property": "relaxed structure and ground state", "method": {"name": "MS2", "program": "VASP 6.6.1", "in_general": "The crystal is relaxed with density functional theory in VASP, a plane-wave PAW code, using MS2, a meta-GGA functional, with spin. DFT starts from a learned potential's guess (PET-MAD or PET-OMat) where that lies near the starting structure, and from the starting structure too where the guess goes far. A few collinear magnetic orders are tried wherever a moment survives, and the relaxation keeps the starting symmetry unless such an order lowers it. All this is at 0 K, for perfectly ordered crystals, without zero-point energy, spin–orbit coupling, a Hubbard U or long-range dispersion forces. VASP gives the energies, forces and stresses, and our own optimiser moves the atoms and the cell, with the stress corrected for the finite cutoff. In our tests, runs on one structure settled in states up to 0.17 eV per atom apart, and volumes were up to 8% too small."}, "structure": {"cell": {"a": 9.589}, "sites": [["La", "12a", 0.375, 0, 0.25], ["Te", "16c", 0.0771, 0.0771, 0.0771]], "relaxed_in": "MS2", "starting_structure": "a measured one from the Crystallography Open Database", "before_relaxation": {"space_group": "I-43d", "cell": {"a": 9.619}, "sites": [["La", "12a", 0.375, 0, 0.25], ["Te", "16c", 0.083, 0.083, 0.083]]}}, "values": {"volume_Å3_per_atom": 31.48, "density_g_per_cm3": 6.99, "formation_energy_eV_per_atom": -1.7, "band_gap_eV": 0.0, "magnetic_order": "none"}, "measured": ["Measured at an unlisted temperature: a = 9.619 Å (Inorganic Materials (USSR) 1, 943, 1965; COD 1537887). The relaxed volume is 0.9% smaller. In the measured cell, the relaxed fractional coordinates put every atom within 0.10 Å of its measured place."], "notes_on_the_results": {"notes": ["Relaxed La₃Te₄: space group I-43d, 14 atoms in the primitive cell, 31.48 Å³ per atom, 6.99 g/cm³", "Neighbours: La has 8 Te (4 at 3.26 and 4 at 3.38 Å). Te has 6 La (3 at 3.26 and 3 at 3.38 Å).", "DFT ends in this structure both from the starting structure and from a learned potential's guess.", "Formation energy: −1.700 eV per atom, from double hcp La (space group P6_3/mmc) and trigonal Te (space group P3_121).", "Magnetism: no moments.", "This is the lowest state found from two collinear starts. On the structure relaxed from parallel spins, rougher runs with fewer k-points give the states these energies in meV per La: parallel, −2.7; no moments, 0. With each relaxed and with the full k-points, none of them keeps its moments.", "Band gap (MS2): none, so it is a metal. The density of states at the Fermi level, averaged over about 0.1 eV, is 0.86 per eV per atom."]}, "run_times": {"this_calculation": ["VASP, MS2 single point, 7 runs (14 atoms): from 2.9 min (4×4×4 k-mesh, light settings) to 22 min (5×5×5 k-mesh, spin-polarised) on 4 vCPUs, summing to 78 min.", "The learned potential PET-OMat, finite-difference Hessian to precondition DFT's relaxation, 2 runs (14 atoms): 9 s each on 4 vCPUs (Intel Xeon).", "VASP, MS2 relaxation (14 atoms, 4×4×4 k-mesh, 4 steps): 3.4 min on 16 vCPUs (AMD EPYC).", "VASP, MS2 relaxation (14 atoms, 3×3×3 k-mesh, 4 steps): 12 min on 4 vCPUs (AMD EPYC).", "VASP, MS2 single point with band energies (14 atoms, 5×5×5 k-mesh, bands at 32 k-points): 4.3 min on 16 vCPUs (Intel Xeon).", "Together these used 8.1 vCPU-hours."]}}